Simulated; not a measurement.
{"formula": "SrLuCuSeS2", "space_group": "Cmcm", "property": "refractive index and optical absorption", "method": {"name": "r²SCAN by independent particles, moved to HSE06's gap, without excitons, local fields, phonons or spin–orbit coupling", "program": "dft", "known_error": "In our tests on 54 crystals with direct gaps over 1.2 eV, it missed the refractive index measured below the gap by 3% on average, while Abbe numbers were about a quarter too high, and absorption near the edge was often only half the measured."}, "notes": ["The onsets share the error of HSE06's gap. In our tests on 80 compounds of Cu or Ag, HSE06 missed the measured gap by 0.35 eV on average, and was usually too narrow.", "Coordinates of k are in the reciprocal axes of the conventional cell.", "The remaining notes are on the crystal's structure and ground state.", "r²SCAN puts Cu's and Ag's filled d levels too high, so such a compound's gap is typically 0.6 to 1.1 eV too narrow, and can close."], "values": {"refractive_index_at_long_wavelengths": 2.45, "electronic_permittivity": 5.98, "refractive_index_at_589_nm": 2.59, "refractive_index_at_589_nm_by_polarisation": {"along a": 2.62, "along b": 2.53, "along c": 2.62}, "birefringence_at_long_wavelengths": 0.078, "birefringence_at_589_nm": 0.098, "abbe_number": null, "onset_of_direct_absorption_at_1_per_μm_eV": 2.96, "onset_above_band_gap_eV": 0.84, "onset_of_direct_absorption_at_10_per_μm_eV": 3.99, "direct_absorption_at_589_nm_per_μm": 0, "efficiency_of_an_ideal_solar_cell_0.5_μm_thick_by_direct_absorption_percent": 6.2}, "structure": {"cell": {"a": 3.928, "b": 13.254, "c": 10.308}, "sites": [["Sr", "4c", 0, 0.238, 0.25], ["Lu", "4a", 0, 0, 0], ["Cu", "4c", 0, 0.5286, 0.25], ["Se", "4c", 0, 0.9164, 0.25], ["S", "8f", 0, 0.3702, 0.5683]], "relaxed_in": "r²SCAN", "starting_structure": "a calculated one from the Open Quantum Materials Database"}, "ground_state": {"method": "r²SCAN", "program": "dft", "energy_above_hull_meV_per_atom": 19, "magnetic_order": "none"}, "notes_on_the_results": {"notes": ["Every transition is moved up by 0.68 eV, which makes the least direct gap 2.28 eV, as in HSE06. The band gap in HSE06 is 2.13 eV, and without phonons nothing is absorbed between the two.", "The transition across r²SCAN's least direct gap, at the zone-boundary point k = (0, 1, 0), is forbidden or nearly so: its Kane energy 2|p|²/m is under 0.01 eV. The first transition at that point whose mean Kane energy is 1 eV or more lies 1.86 eV higher.", "Direct absorption that is under 1 per μm, but can still matter in a thick piece, begins at the least direct gap of 2.28 eV.", "Some polarisation reaches 1 per μm at 2.63 eV, and at 3.27 eV all of them do, a spread of 0.64 eV. By axis, it is first reached at 2.63 eV along a, 2.95 eV along b and 3.27 eV along c.", "Up to 9 eV, the mean ε₂, smoothed by 0.1 eV, has peaks of 11 at 4.6 eV and 8.3 at 8.0 eV.", "The mean index rises by 0.1289 from 656 to 486 nm, for an Abbe number of 12.3, which doesn't count, since the crystal absorbs at or near those wavelengths.", "Sunlight (AM1.5G) offers 12.0 mA/cm² above the band gap of 2.13 eV, of which a film 500 nm thick on a mirror, with no reflection at its front, absorbs 3.7 by direct transitions. With only the radiative loss of a perfect absorber with that gap, a film's efficiency would be 6.2%."]}, "run_times": {"this_property": ["HSE06 single point with band energies (12 atoms, 81 k-points, bands at 3 k-points): 73 s on 16 vCPUs (Intel Xeon).", "r²SCAN single point with independent-particle optics (12 atoms, 80 k-points, 40-point k-mesh for the optics, 153 bands, k·p interpolation between the k-points): 3.3 min on 4 vCPUs (Intel Xeon).", "r²SCAN single point with independent-particle optics (12 atoms, 80 k-points, 1 k-point for the optics, 41 empty bands): 56 s on 4 vCPUs (Intel Xeon).", "Together these used 36 vCPU-minutes."]}}